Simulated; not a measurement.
{"formula": "Ag2ZnSnTe4", "space_group": "I-4", "property": "self-trapping of a carrier as a small polaron", "of": {"carrier": "hole"}, "method": {"name": "r²SCAN+rVV10 supercell at one k-point, searched from several distortions in PBEsol, with the carrier's self-interaction avoided by taking its energy from an orbital of the distorted, neutral cell and its forces from a run with a twentieth of it", "program": "VASP 6.6.1, with our DFT code for the permittivities", "known_error": "In 34 cases in oxides and halides, of which only three were free holes, it agreed with measurement on whether a carrier traps itself."}, "notes": ["A starting distortion around a single atom was calculated for Te and Ag, and for no other element.", "Only a few of the crystal's bonds and sites were distorted, so a trap elsewhere isn't ruled out.", "The values leave out spin–orbit coupling.", "The remaining notes are on the crystal's structure and ground state.", "The ground state's two gaps alone don't show whether spin–orbit coupling has inverted the bands.", "r²SCAN+rVV10 puts Cu's and Ag's filled d levels too high, so such a compound's gap is typically 0.6 to 1.1 eV too narrow, and can close.", "With spin–orbit coupling a gap in r²SCAN+rVV10 is usually too narrow, unless the bands are inverted, so it needn't be nearer the real one than the gap without."], "values": {"trapping_energy_eV": 0.0}, "structure": {"cell": {"a": 6.388, "c": 12.38}, "sites": [["Ag", "2a", 0, 0, 0], ["Ag", "2c", 0, 0.5, 0.25], ["Zn", "2b", 0, 0, 0.5], ["Sn", "2d", 0, 0.5, 0.75], ["Te", "8g", 0.241, 0.2419, 0.3806]], "relaxed_in": "r²SCAN+rVV10", "starting_structure": "a calculated one, made by putting other elements into a structure from the Materials Project or the Crystallography Open Database and relaxing it with the learned potential PET-OMat"}, "ground_state": {"method": "r²SCAN+rVV10", "program": "our DFT code", "energy_above_hull_meV_per_atom": 18, "magnetic_order": "none"}, "notes_on_the_results": {"notes": ["The supercell has 48 atoms, and its images lie 11.8 Å apart. In that cell, at one mean-value k-point, away from Γ, VASP relaxed five starting distortions with PBEsol, in which none bound the hole, and then the likeliest of them with r²SCAN+rVV10. In r²SCAN+rVV10, at that k-point, the undistorted cell's highest filled orbital is 64% on Te and 28% on Ag, counting only what lies within spheres about the atoms.", "No self-trapped hole was found. From the likeliest starting structure it spread too far to count as localised in both functionals, even when the forces that it exerts on the atoms were artificially increased. So the trapping energy is given as 0. A large polaron, wider than the cell, isn't ruled out."]}, "run_times": {"this_property": ["Our DFT code, r²SCAN single point, 2 runs (8 atoms): 10 s (36 k-points) and 22 s (144 k-points) on 4 vCPUs.", "Our DFT code, r²SCAN single point with band energies, 2 runs (8 atoms, 5×5×5 k-mesh): 15 s (bands at 3 k-points) and 41 s (bands at 80 k-points) on 4 vCPUs.", "Our DFT code, r²SCAN DFPT permittivity and Born charges with their ground state (8 atoms, 32 k-points): 1.8 min on 16 vCPUs (AMD EPYC).", "Our DFT code, r²SCAN DFPT Γ-point phonons with their ground state (8 atoms, 32 k-points): 62 min on 4 vCPUs (Intel Xeon Platinum 8488C)."]}}